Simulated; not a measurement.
{"formula": "LiIn", "space_group": "Fd-3m", "property": "sound speeds, the Debye temperature, and rough estimates of the thermal conductivity", "method": {"name": "Christoffel's equation for sound, starting from the crystal as relaxed in BLYP", "program": "dft", "in_general": "The elastic constants, from strained cells in the ground state's own method, give the speeds and the Debye temperature. Cahill's model gives the conductivity of a glass, and Slack's formula a rough one for the crystal, with no scattering calculated and the anharmonicity guessed from Poisson's ratio. In our test on 51 measured crystals, with r²SCAN's elastic constants, Slack's was typically off by a factor of 2.6, either way. The ground state's own program gives the stresses. Our own scripts fit the elastic constants to them, and apply the published formulas."}, "caution": "Some of these results are doubtful; see the notes after them.", "values": {"longitudinal_sound_speed_of_a_polycrystal_in_km/s": null, "shear_sound_speed_of_a_polycrystal_in_km/s": null, "Debye_mean_of_the_sound_speeds_in_km/s": null, "highest_sound_speed_in_any_direction_in_km/s": null, "lowest_sound_speed_in_any_direction_in_km/s": null, "acoustic_impedance_of_a_polycrystal_in_MRayl": null, "Debye_temperature_from_the_elastic_constants_in_K": null, "least_lattice_thermal_conductivity_at_300_K_by_Cahill's_model_in_W/(m_K)": null, "lattice_thermal_conductivity_at_300_K_by_Slack's_formula_in_W/(m_K)": null}, "structure": {"origin_choice": 2, "cell": {"a": 7.042}, "sites": [["Li", "8a", 0.125, 0.125, 0.125], ["In", "8b", 0.375, 0.375, 0.375]], "relaxed_in": "BLYP", "starting_structure": "a measured one from the Crystallography Open Database"}, "notes_on_the_results": {"notes": ["Sound, from the elastic constants by the DFT code's BLYP: there are no speeds to give.", "Elastic constants in GPa (atoms relaxed under strains of about 2%): C₁₁ = 24.3, C₁₂ = 27.4, C₄₄ = 15.0.", "The crystal is mechanically unstable, and has no moduli: a strain in the proportions ε₁ = ε₂ = −0.5, ε₃ = 1 lowers its energy. That strain's stiffness is so near zero that a small error could reverse this."]}, "run_times": {"this_calculation": ["BLYP relaxation in a fixed cell for the elastic constants, 2 runs (4 atoms, 15×15×15 k-mesh, 3 steps): 12 to 15 s each on 16 vCPUs."]}}